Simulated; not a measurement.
{"formula": "Fe2GeO4", "space_group": "I4_1/a", "property": "magnetic ordering temperature, exchange couplings and magnons", "method": {"name": "r²SCAN+U (U = 2.5 eV on Fe) fit to collinear orders' energies, with a classical Monte Carlo", "program": "The DFT code and UppASD 6.0.2", "known_error": "On oxides and fluorides with a U it was mostly too low, and came within a quarter of the measured ordering temperature for 7 of 9 in our first test but only 1 of 11 in a second, where it gave 0.1 to 2 times the measured one, and it was far too high for a ferromagnetic iodide."}, "notes": ["The couplings are from the energies of collinear orders, with the relaxed crystal held. 24 runs were made, in cells of up to 56 atoms. The k-meshes have 16 to 32 points.", "The Curie–Weiss temperature is much rougher than an ordering temperature, and can have the wrong sign where couplings compete.", "With the same couplings, quantum spins S would have mean-field and Curie–Weiss temperatures (S + 1)/S times as large as these classical ones.", "With a U the couplings and magnons may still be too strong. Classical spins order too low, which can hide that in the temperature.", "The remaining notes are on the crystal's structure and ground state.", "In our tests on oxides, the gap in r²SCAN with a U missed measured ones by 0.5 eV on average, and was about as often too wide as too narrow.", "r²SCAN+U can choose the wrong magnetic order, or give one to a crystal that really has none.", "With a U, an order of the d orbitals can distort a crystal far more than it really does."], "caution": "Some of these results are doubtful; see the notes after them.", "values": {"neel_temperature_K": null}, "structure": {"origin_choice": 2, "cell": {"a": 5.952, "c": 8.469}, "sites": [["Fe", "8c", 0, 0, 0], ["Ge", "4b", 0, 0.25, 0.625], ["O", "16f", 0.0054, 0.0062, 0.7462]], "relaxed_in": "r²SCAN+U (U = 2.5 eV on Fe)", "starting_structure": "a measured one from the Crystallography Open Database"}, "measured": ["The measured magnetic order is antiferromagnetic, an incommensurate amplitude wave, k near (2/3, 2/3, 0), at 2 K, by neutron diffraction, on a powder (Perversi et al., Communications Physics, 2018).", "The measured Néel temperature is 8.6 K, by neutron diffraction, on a powder (Perversi et al., Communications Physics, 2018).", "A real order can be non-collinear, or repeat over a longer distance than any of the few arrangements that are calculated."], "ground_state": {"method": "r²SCAN+U", "program": "dft", "energy_above_hull_meV_per_atom": 0, "magnetic_order": "antiferromagnetic"}, "notes_on_the_results": {"notes": ["The fit is too poor for any of the figures below to be given as a value. Such a misfit comes from couplings of more than two spins, from orbitals that are filled differently in different orders, or from longer couplings than could be fitted.", "They are fitted to E = −Σ J e·e over pairs of unit vectors, so a positive J favours parallel spins. There are 7 couplings, out to 5.2 Å, which take in those of longer bonds. Of the couplings, 4 are too small to tell from none, and taken as none. The fit misses the energies by 2.0 meV per spin, where those energies span 13 meV per spin. The spins are Fe 4.0 μB, by the orders' net moments.", "The chief couplings in meV, each with the first atom's number of such neighbours and how their spins lie: Fe–Fe −2.14 (1 at 2.98 Å, half opposed), +1.50 (4 at 2.98 Å, 25% opposed).", "All of one atom's couplings add up to: Fe +3.16 meV. In such a sum each counts as positive where it favours this order. In the model, parallel spins lie 0.35 meV per spin below this order, with the structure held.", "Cooled in UppASD, the model ends in a spiral or canted state, 0.54 meV per spin below this order. That gain is 25.6% of the cooled state's energy. In that state the Fe–Fe pairs at 2.98 Å that are opposed in this order have a mean cosine of +0.43, and the Fe–Fe pairs at 2.98 Å that are parallel in this order have a mean cosine of +0.60. The gain is under twice what the fit misses its own energies by, so it doesn't show which state is really lower.", "In a classical Monte Carlo (UppASD) the cooled state orders at 5.4 K, against 17 K in mean field. That state isn't the collinear order that was calculated. Many other orders have almost the same energy, and the order in which the simulated sample began may only be frozen in, so the Monte Carlo's figure is an upper bound. The Curie–Weiss temperature is +15 K.", "The remaining notes are on the crystal's structure and ground state.", "The crystal's structure is within 0.1 Å of space group Fd-3m.", "The crystal's relaxation began in space group Fd-3m with 14 atoms in the primitive cell, and didn't keep that symmetry.", "Learned potentials relaxed some other structures of this formula and put them higher, and DFT didn't calculate them, so one may still be lower.", "The lowest calculated mixture of competing phases rests on the fitted energy of Fe, with which that metal's compounds are usually off by 0.1 eV for each of its atoms, and seldom by over 0.3. Alloys and other metal-rich compounds of Fe are left out in r²SCAN+U, and one of them might lower the mixture."]}, "run_times": {"this_property": ["r²SCAN+U single point, 23 runs (spin-polarised): from 28 s (28 atoms, 32 k-points) to 3.4 min (56 atoms, 16 k-points) on 16 vCPUs, summing to 36 min.", "r²SCAN+U single point (56 atoms, 16 k-points, spin-polarised): 15 min on 32 vCPUs (Intel Xeon).", "UppASD, classical Heisenberg Monte Carlo temperature scan with the model's ground state (8 spins and 20 couplings per cell, supercells of some thousands of spins): 22 s on 16 vCPUs (Intel Xeon).", "Together these used 18 vCPU-hours."]}}